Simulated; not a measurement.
{"formula": "Na3Ac2NpTe6", "space_group": "C2/m", "property": "Bader charges", "method": {"name": "r²SCAN+rVV10, with Bader's analysis of the density", "program": "our DFT code", "known_error": "In our tests on over 100 crystals, our DFT code's and VASP's mean charges of an element differed by 0.01 e in the median, and by about 0.3 e at most, in perchlorates, where our DFT code's match a calculation with all the electrons."}, "notes": ["Sites are numbered by element in the order of the structure's list, and are given only where an element's atoms differ by 0.05 e or more.", "A Bader charge is not an oxidation state: in a salt it's usually smaller, and in an alloy it also counts how the atoms share the space.", "Our own script averages the atoms' charges, and gives any maximum of the density on a bond between two like atoms of a non-metal or metalloid to those atoms.", "The values leave out spin–orbit coupling.", "The remaining notes are on the crystal's structure and ground state.", "A partly filled 5f shell has several states in r²SCAN, and a calculation can end in one that is up to 0.1 eV per atom above the lowest, with another gap and another ranking of the magnetic orders.", "The ground state's moments on neptunium are the spins alone, without the orbital moments that spin–orbit coupling brings. The real moments on neptunium, and their order, may be quite different, or they may vanish.", "With moments on an open 5f shell, the gap in r²SCAN+rVV10 was typically one to two thirds of HSE06's in our tests, both without spin–orbit coupling, which may narrow them.", "With spin–orbit coupling a gap in r²SCAN+rVV10 is usually too narrow, so it needn't be nearer the real one than the gap without.", "r²SCAN+rVV10 can choose the wrong magnetic order, or give one to a crystal that really has none."], "caution": "The crystal's structure or ground state is in some doubt; see the notes after the results.", "values": {"mean_charges_e": {"Na": 0.86, "Ac": 1.9, "Np": 1.7, "Te": -1.35}, "charges_of_unlike_sites_e": {"Te1": -1.34, "Te2": -1.39, "Te3": -1.31}, "mean_basin_volumes_Å3": {"Na": 10.5, "Ac": 27.1, "Np": 24.4, "Te": 52.0}}, "structure": {"cell": {"a": 20.067, "b": 4.674, "c": 9.189, "beta": 101.76}, "sites": [["Na", "2a", 0, 0, 0], ["Na", "4i", 0.3325, 0, 0.666], ["Ac", "4i", 0.3348, 0, 0.17], ["Np", "2c", 0, 0, 0.5], ["Te", "4i", 0.1625, 0, 0.5748], ["Te", "4i", 0.1654, 0, 0.0864], ["Te", "4i", 0.4976, 0, 0.737]], "relaxed_in": "r²SCAN+rVV10", "starting_structure": "a calculated one from the Alexandria database"}, "ground_state": {"method": "r²SCAN+rVV10", "program": "our DFT code", "energy_above_hull_meV_per_atom": 5, "magnetic_order": "antiferromagnetic"}, "notes_on_the_results": {"notes": ["The remaining notes are on the crystal's structure and ground state.", "The ground state's band edges weren't searched for again with spin–orbit coupling, so its gap with that may be too wide."]}, "run_times": {"this_property": ["Our DFT code, r²SCAN+rVV10 single point with Bader charges (24 atoms, 48 k-points, spin-polarised): 10 min on 16 vCPUs (Intel Xeon)."]}}